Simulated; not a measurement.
{"formula": "Zn2InGa4", "space_group": "Immm", "property": "relaxed structure and formation energy", "method": {"name": "r²SCAN", "program": "dft", "known_error": "On alloys and other crystals with few anions or none in our tests, it missed measured formation enthalpies by 0.05 eV per atom and volumes by 1.5% on average. Its competing phases and elements may have used any of our builds. Put on one zero, their energies agreed within 0.13 meV per atom in nine of ten, but about one magnetic run in fifty ended in another state."}, "notes": ["DFT took every step of the relaxation. No distortion of lower symmetry was looked for, except any that an order of spins or orbitals brings, so the crystal may be unstable against one.", "The hull is built from a list of measured and predicted phases of these elements, in the same method. Most of those were relaxed by a learned potential and then loosely by DFT, which in a few left the potential's cell as it was.", "The states at the Fermi level are averaged over about 0.1 eV.", "The formation energy is relative to hcp Zn, tetragonal In and α-Ga.", "Our list of phases has no other structure of this formula, so none was compared."], "caution": "Some of these results are doubtful; see the notes after them.", "structure": {"cell": {"a": 4.957, "b": 6.548, "c": 7.904}, "sites": [["Zn", "4e", 0.2498, 0, 0], ["In", "2c", 0.5, 0.5, 0], ["Ga", "8l", 0, 0.3023, 0.204]], "relaxed_in": "r²SCAN", "before_relaxation": {"source": "a calculated one from the Alexandria database", "space_group": "C2/m", "cell": {"a": 9.208, "b": 6.719, "c": 5.099, "beta": 121.24}, "sites": [["Zn", "4i", 0.4998, 0, 0.751], ["In", "2a", 0, 0, 0], ["Ga", "8j", 0.199, 0.1993, 0.7008]]}}, "values": {"formation_energy_eV_per_atom": 0.09, "energy_above_hull_meV_per_atom": 92, "cohesive_energy_eV_per_atom": 2.3, "band_gap_eV": 0.0, "states_at_fermi_level_per_eV_per_atom": 0.37, "unenhanced_sommerfeld_coefficient_mJ_per_K2_per_mol_of_atoms": 0.86, "density_g_per_cm3": 6.79, "volume_Å3_per_atom": 18.32, "magnetic_order": "none", "dimensions_of_bonding": 3, "is_polar": false, "nearest_neighbours_Å": {"Zn–Zn": 2.48, "Ga–Ga": 2.59, "In–Ga": 3.06}, "neighbours": {"Zn": "2 Zn at 2.48 Å (180° apart), 8 Ga (4 at 2.84 and 4 at 2.95 Å) and 2 In at 3.50 Å", "In": "12 Ga (4 at 3.06 and 8 at 3.23 Å) and 4 Zn at 3.50 Å", "Ga": "4 Ga (1 at 2.59, 2 at 2.67 and 1 at 3.22 Å), 4 Zn (2 at 2.84 and 2 at 2.95 Å) and 3 In (1 at 3.06 and 2 at 3.23 Å)"}, "lowest_mixture_of_other_formulas": [{"formula": "Ga", "share_of_atoms": 0.571}, {"formula": "ZnIn2", "space_group": "Fm-3m", "share_of_atoms": 0.214, "formation_energy_eV_per_atom": -0.011, "structure_is_from": "Alexandria"}, {"formula": "Zn", "share_of_atoms": 0.214}], "energy_above_that_mixture_meV_per_atom": 92}, "notes_on_the_results": {"notes": ["The crystal's relaxation began in space group C2/m with 7 atoms in the primitive cell, and ended within 0.03 Å of the higher symmetry of space group Immm.", "Started from a learned potential's guess instead, DFT relaxes the crystal into another form, which isn't clearly lower.", "No moments survive from a start with parallel spins."]}, "run_times": {"relaxation_and_ground_state": ["The learned potential PET-MAD, first guess at the structure, which DFT may not use (7 atoms): 13 s on 4 vCPUs (AMD EPYC).", "r²SCAN single point, 6 runs (7 atoms): from 9 s (252 k-points, light settings) to 24 s (288 k-points, spin-polarised, light settings) on 4 vCPUs (AMD EPYC), summing to 90 s.", "r²SCAN single point (7 atoms, 720 k-points): 8 s on 16 vCPUs (AMD EPYC).", "r²SCAN relaxation, 4 runs (7 atoms): from 14 s (320 k-points, 10 steps) to 30 s (720 k-points, 9 steps) on 16 vCPUs (AMD EPYC), summing to 93 s.", "r²SCAN relaxation (7 atoms, 120 k-points, 5 steps): 15 s on 4 vCPUs (AMD EPYC).", "r²SCAN single point with band energies (7 atoms, 392 k-points, bands at 468 k-points): 10 s on 16 vCPUs (AMD EPYC).", "Together these used 37 vCPU-minutes."]}}